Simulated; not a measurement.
{"formula": "LiTl3Mn2Cl8", "space_group": "P-3m1", "property": "altermagnetism and spin splitting", "method": {"name": "r²SCAN+U+rVV10 (U = 1.7 eV on Mn)", "program": "dft", "known_error": "Its classing of a given order agreed with a second analysis for all 137 antiferromagnets in our tests, so it is as sure as the calculated order and structure."}, "notes": ["These values belong to the calculated collinear order, which may well not be the real one, and another order would have others.", "The values leave out spin–orbit coupling.", "The remaining notes are on the crystal's structure and ground state.", "In our tests on five chlorides and bromides, the gap in r²SCAN with a U was up to 1.5 eV too narrow.", "With spin–orbit coupling a gap in r²SCAN+U+rVV10 is usually too narrow, so it needn't be nearer the real one than the gap without.", "r²SCAN+U+rVV10 can choose the wrong magnetic order, or give one to a crystal that really has none."], "structure": {"cell": {"a": 7.008, "c": 8.929}, "sites": [["Li", "1a", 0, 0, 0], ["Tl", "1b", 0, 0, 0.5], ["Tl", "2d", "1/3", "2/3", 0.11], ["Mn", "2d", "1/3", "2/3", 0.7002], ["Cl", "2d", "1/3", "2/3", 0.4422], ["Cl", "6i", 0.1594, 0.8406, 0.8178]], "relaxed_in": "r²SCAN+U+rVV10 (U = 1.7 eV on Mn)", "starting_structure": "a calculated one from the Alexandria database"}, "values": {"is_altermagnet": false, "largest_spin_moment_within_a_sphere_μB": 4.27}, "ground_state": {"method": "r²SCAN+U+rVV10", "program": "dft", "energy_above_hull_meV_per_atom": 79, "magnetic_order": "antiferromagnetic"}, "notes_on_the_results": {"notes": ["In the calculated order, spins are opposed in 2/3 of the Mn–Mn pairs at 5.40 Å and in 2/3 at 6.71 Å. The real crystal's pattern can be another.", "It isn't an altermagnet, since a translation takes one spin's atoms to the other's, which makes the two spins' bands the same at every k-point. None of the orders that were searched is one."]}}